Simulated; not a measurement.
{"formula": "Li3MnTi2Se6", "space_group": "P-1", "property": "refractive index and optical absorption", "method": {"name": "r²SCAN by independent particles, moved to HSE06's gap, without excitons, local fields, phonons or spin–orbit coupling", "program": "dft", "known_error": "We have no test on magnets, and in our tests on 54 other crystals with direct gaps over 1.2 eV, it missed the refractive index measured below the gap by 3% on average."}, "notes": ["HSE06 can hold up moments and open a false gap in a compound that is really a metal, as many with one d electron or a mixed valence are.", "The onsets share the error of HSE06's gap. In our tests on 44 magnetic insulators of 3d metals, HSE06 missed the measured gap, mostly an edge of absorption, by 0.7 eV on average, and was usually too wide.", "The remaining notes are on the crystal's structure and ground state.", "r²SCAN can choose the wrong magnetic order, or give one to a crystal that really has none."], "caution": "Some of these results are doubtful; see the notes after them.", "values": {"refractive_index_at_long_wavelengths": 3.1, "electronic_permittivity": 9.59, "refractive_index_at_589_nm": 3.08, "refractive_index_at_589_nm_by_polarisation": {"at 18° from a": 3.12, "at 50° from b": 3.04, "at 9° from c": 3.21}, "birefringence_at_long_wavelengths": 0.556, "birefringence_at_589_nm": 0.168, "abbe_number": null, "onset_of_direct_absorption_at_1_per_μm_eV": 1.42, "onset_above_band_gap_eV": 0.21, "onset_of_direct_absorption_at_10_per_μm_eV": 1.63, "direct_absorption_at_589_nm_per_μm": 25, "efficiency_of_an_ideal_solar_cell_0.5_μm_thick_by_direct_absorption_percent": 27.7}, "structure": {"cell": {"a": 6.468, "b": 6.468, "c": 6.72, "alpha": 71.08, "beta": 80.99, "gamma": 60.41}, "sites": [["Li", "1a", 0, 0, 0], ["Li", "2i", 0.3221, 0.3538, 0.0011], ["Mn", "1g", 0, 0.5, 0.5], ["Ti", "2i", 0.3475, 0.8465, 0.5009], ["Se", "2i", 0.0012, 0.2328, 0.2703], ["Se", "2i", 0.3423, 0.0759, 0.7466], ["Se", "2i", 0.3433, 0.576, 0.2712]], "relaxed_in": "r²SCAN", "starting_structure": "a calculated one from the Alexandria database"}, "ground_state": {"method": "r²SCAN", "program": "dft", "energy_above_hull_meV_per_atom": 17, "magnetic_order": "antiferromagnetic"}, "notes_on_the_results": {"notes": ["Every transition is moved up by 0.80 eV, which makes the least direct gap 1.25 eV, as in HSE06. The band gap in HSE06 is 1.21 eV, and without phonons nothing is absorbed between the two.", "The transition across r²SCAN's least direct gap is forbidden or nearly so: its Kane energy 2|p|²/m is under 0.01 eV. The first transition at that point whose mean Kane energy is 1 eV or more lies 2.30 eV higher.", "Some polarisation reaches 1 per μm at 1.36 eV, and at 1.59 eV all of them do, a spread of 0.23 eV. The first polarisation lies at 18° from a and the last at 12° from c, 75° apart.", "Up to 8 eV, the mean ε₂, smoothed by 0.1 eV, has peaks of 9.1 at 1.8 eV and 9.5 at 4.5 eV.", "Light of 589 nm lies above the direct gap, so the index there is the real part of a complex one, which we haven't tested and which can change fast with the wavelength. The mean index rises by 0.0261 from 656 to 486 nm, for an Abbe number of 79.0, which doesn't count, since the crystal absorbs at or near those wavelengths.", "Sunlight (AM1.5G) offers 39.6 mA/cm² above the band gap of 1.21 eV, of which a film 500 nm thick on a mirror, with no reflection at its front, absorbs 33.1. With only the radiative loss of a perfect absorber with that gap, a film's efficiency would be 27.7%. That is as uncertain as the absorption near the edge.", "The shift exceeds the gap that it corrects, so the strength of the absorption near the edge is uncertain. Where that absorption is strong, the index is uncertain too, even at long wavelengths. In a magnet one shift for all transitions is crude, and those within an ion's own shell, which colour many such crystals, are missing.", "The remaining notes are on the crystal's structure and ground state.", "The crystal's relaxation began in space group C2/m with 12 atoms in the primitive cell, and didn't keep that symmetry.", "Without a U, the gap in r²SCAN of a compound with moments on an open d shell can be several times too narrow."]}, "run_times": {"this_property": ["HSE06 single point with band energies (24 atoms, 18 k-points, bands at 7 k-points, spin-polarised): 83 s on 16 vCPUs (Intel Xeon).", "r²SCAN single point with independent-particle optics (24 atoms, 90 k-points, 264 bands, k·p interpolation between the k-points, spin-polarised): 4.9 min on 16 vCPUs (Intel Xeon).", "r²SCAN single point with independent-particle optics (24 atoms, 90 k-points, 1 k-point for the optics, 59 empty bands, spin-polarised): 2.5 min on 16 vCPUs (Intel Xeon).", "Together these used 2.4 vCPU-hours."]}}